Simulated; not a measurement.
{"formula": "SrAu6Si", "space_group": "R-3m", "property": "Bader charges", "method": {"name": "r²SCAN, with Bader's analysis of the density", "program": "our DFT code", "known_error": "In our tests on over 100 crystals, our DFT code's and VASP's mean charges of an element differed by 0.01 e in the median, and by about 0.3 e at most, in perchlorates, where our DFT code's match a calculation with all the electrons."}, "notes": ["A Bader charge is not an oxidation state: in a salt it's usually smaller, and in an alloy it also counts how the atoms share the space.", "Our own script averages the atoms' charges, and gives any maximum of the density on a bond between two like atoms of a non-metal or metalloid to those atoms.", "Electrons between the atoms, as in an electride, count as an atom's unless the density has a maximum there.", "The values leave out spin–orbit coupling."], "structure": {"cell": {"a": 6.728, "c": 13.198}, "sites": [["Sr", "3a", 0, 0, 0], ["Au", "18h", 0.1356, 0.8644, 0.2317], ["Si", "3b", 0, 0, 0.5]], "relaxed_in": "r²SCAN", "starting_structure": "a calculated one from the Alexandria database"}, "values": {"mean_charges_e": {"Sr": 1.55, "Au": -0.46, "Si": 1.18}, "mean_basin_volumes_Å3": {"Sr": 19.6, "Au": 23.6, "Si": 11.3}}, "ground_state": {"method": "r²SCAN", "program": "our DFT code", "energy_above_hull_meV_per_atom": 57, "magnetic_order": "none"}, "run_times": {"this_property": ["Our DFT code, r²SCAN single point with Bader charges (8 atoms, 676 k-points): 22 s on 4 vCPUs (AMD EPYC)."]}}